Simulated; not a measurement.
{"formula": "Dy3Ga5O12", "space_group": "Ia-3d", "property": "relaxed structure and ground state", "method": {"name": "r²SCAN0", "program": "our DFT code", "in_general": "The crystal is relaxed with density functional theory in our DFT code, a plane-wave PAW code, using r²SCAN0, a hybrid of r²SCAN with a quarter of exact exchange, with spin. DFT starts from a learned potential's guess (PET-MAD or PET-OMat) where that lies near the starting structure, and from the starting structure too where the guess goes far. A few collinear magnetic orders are tried wherever a moment survives, and the relaxation keeps the starting symmetry unless such an order lowers it. All this is at 0 K, for perfectly ordered crystals, without zero-point energy, spin–orbit coupling, a Hubbard U or long-range dispersion forces. Here r²SCAN relaxes each crystal first and searches its magnetic orders. r²SCAN0 then relaxes it again on a coarser k-mesh, and its energy is corrected to the usual mesh by the change that r²SCAN shows between the two. In HSE06, where we tested it, that leaves an error of about 2 meV per atom in an insulator, and up to 20 in a metal. Where both functionals give a crystal no moments and a gap of over 0.15 eV, and r²SCAN shows that the coarser mesh displaces its structure, that is corrected in the same way.", "caveats": ["Holding 4f in the core can leave false steps in formation energy against La and Lu, which keep it in the valence. We haven't measured them in r²SCAN0. A frozen 4f shell overstates the lanthanides' contraction. In our r²SCAN tests against measured cells, insulators' volumes were typically 2% too large with Pr or Nd and 1 to 2% too small with Dy to Tm, against 0.5% too large with Y, La or Lu.", "Our PAW files hold the 4f electrons of Dy in the core, as those of a trivalent ion, so its 4f moments and levels are left out unless a method treats that shell by name."]}, "notes": ["Dy is calculated as trivalent, with its 4f electrons held in the core, so their moment and levels are left out. Its PAW file is pslibrary's, regenerated by Quantum ESPRESSO 7.5's atomic code with an added f projector that was set by agreement with VASP.", "Holding 4f in the core can leave false steps in formation energy against La and Lu, which keep it in the valence. We haven't measured them in r²SCAN0. A frozen 4f shell overstates the lanthanides' contraction. In our r²SCAN tests against measured cells, insulators' volumes were typically 2% too large with Pr or Nd and 1 to 2% too small with Dy to Tm, against 0.5% too large with Y, La or Lu."], "structure": {"cell": {"a": 12.197}, "sites": [["Dy", "24c", 0.125, 0, 0.25], ["Ga", "16a", 0, 0, 0], ["Ga", "24d", 0.375, 0, 0.25], ["O", "96h", 0.0279, 0.0553, 0.6498]], "relaxed_in": "r²SCAN0", "starting_structure": "a measured one from the Crystallography Open Database", "before_relaxation": {"space_group": "Ia-3d", "cell": {"a": 12.306}, "sites": [["Dy", "24c", 0.125, 0, 0.25], ["Ga", "16a", 0, 0, 0], ["Ga", "24d", 0.375, 0, 0.25], ["O", "96h", 0.0278, 0.0549, 0.6499]]}}, "values": {"volume_Å3_per_atom": 11.34, "density_g_per_cm3": 7.53, "formation_energy_eV_per_atom": -2.897, "band_gap_eV": 6.6, "least_direct_gap_eV": 6.6, "magnetic_order_without_4f_moments": "none"}, "measured": ["Measured at 300 K: a = 12.306 Å (Patzke et al., Zeitschrift für Kristallographie - New Crystal Structures 214, 143, 1999; COD 8101510). The relaxed volume is 2.6% smaller. In the measured cell, the relaxed fractional coordinates put every atom within 0.01 Å of its measured place."], "notes_on_the_results": {"notes": ["Relaxed Dy₃Ga₅O₁₂: space group Ia-3d, 80 atoms in the primitive cell, 11.34 Å³ per atom, 7.53 g/cm³", "Neighbours: Dy has 8 O (4 at 2.33 and 4 at 2.42 Å). Ga1 has 6 O at 1.98 Å [GaO₆ octahedron, angles 84 to 96°]. Ga2 has 4 O at 1.83 Å [GaO₄ tetrahedron, angles 99 to 115°]. O has 2 Ga at 1.83 and 1.98 Å (127° apart) and 2 Dy at 2.33 and 2.42 Å. The shortest Dy–Ga distance is 3.05 Å, Ga–Ga 3.41 Å and Dy–Dy 3.73 Å.", "Formation energy: −2.897 eV per atom, from hcp Dy (space group P6_3/mmc, with weak ferromagnetic 5d moments in r²SCAN0), α-Ga (space group Cmce) and O₂ molecules.", "Magnetism: no moments. Dy's 4f moment is left out, since its 4f electrons are held in the core.", "r²SCAN had relaxed the crystal to 11.54 Å³ per atom.", "Band gap (r²SCAN0): 6.60 eV, direct, at Γ. On this structure r²SCAN's gap is 4.36 eV, and direct."]}, "run_times": {"this_calculation": ["The learned potential PET-OMat, first guess at the structure, which DFT may not use (80 atoms): 10 s on 4 vCPUs (AMD EPYC).", "Our DFT code, r²SCAN single point, 3 runs (80 atoms): from 19 s (4×4×4 k-mesh) to 21 s (3×3×3 k-mesh, spin-polarised) on 16 vCPUs (AMD EPYC), summing to 60 s.", "Our DFT code, r²SCAN single point (80 atoms, 2×2×2 k-mesh): 25 s on 4 vCPUs (Intel Xeon).", "Our DFT code, r²SCAN relaxation (80 atoms, 3×3×3 k-mesh, 5 steps): 15 s on 16 vCPUs (AMD EPYC).", "Our DFT code, r²SCAN0 relaxation (80 atoms, 2×2×2 k-mesh, 4 steps): 27 min on 32 vCPUs (Intel Xeon).", "Our DFT code, r²SCAN single point with band energies, 2 runs (80 atoms, 3×3×3 k-mesh): 9 s (bands at 2 k-points) and 13 s (bands at 8 k-points) on 16 vCPUs (AMD EPYC).", "Our DFT code, r²SCAN0 single point (80 atoms, 2×2×2 k-mesh): 3.3 min on 16 vCPUs (AMD EPYC).", "Together these used 16 vCPU-hours."]}}